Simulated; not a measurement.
{"film": "amorphous InGaZnO₄ of low density (5.24 g/cm³)", "defect": "two H in an oxygen vacancy", "method": "Plane-wave PAW DFT in VASP 6.6.1, with the potentials In_d, Ga_d_GW, Zn, O and H, at 450 eV, in a periodic amorphous cell of about 72 metal atoms, made self-consistent at the one k-point (¼, ¼, ¼). Each run begins with a rough one in PBEsol, which in a charged cell gives a BRMIX warning, as it starts from neutral atoms. Every run is a single point at a structure that r²SCAN relaxed in our DFT code, in a cell that a learned potential had quenched. A defect's structure is a minimum from a search about one site. It needn't be the lowest there, nor its charge the stable one. The cell has one defect for about 100 O, and a uniform background cancels any charge. Its O are matched to the perfect film's by the least movement, which also names any vacant site, and a distance from the defect is from the nearest of that site and its H. r²SCAN and LAK are meta-GGAs, and HSE06 is a screened hybrid. A shift is a core electron's binding energy, as XPS sees it, less its element's mean in the perfect cell. An initial-state shift has no hole, and is that of the depth of r²SCAN's 1s level, for the metals too. A shift with the hole comes from the cost in total energy of taking an electron from one atom's O 1s, In 3d, Ga 2p or Zn 2p shell and out of the cell, while the valence electrons relax, without spin, and the atoms and the other core electrons are held. That cost less the 1s level's depth is set against its mean over eight O, or two atoms of that metal, drawn at random from the perfect cell, and the difference is added to the initial-state shift. A defect's cell is aligned with the perfect one on the levels of the half of the atoms that lie furthest from the defect. The atoms described are any hydroxyl's O, the nearest metal to any H on metal and, where electrons are trapped, the nearby metal or pair of metals whose spheres gain most s electrons in r²SCAN. Beside an H, those must also match the metals that hold the electrons in our DFT code. If that leaves no O or no metal, the most changed one is added, which is that within 4 Å whose 1s level the defect moves most, up or down. In, Ga and Zn count as bonded to O within 2.65, 2.35 and 2.5 Å, and to H within 2.45, 2.2 and 2.25, and H to O within 1.3.", "film's_making": "The film is modelled by 8 cubic, periodic and stoichiometric cells of 168 atoms, with no surface and no hydrogen of their own. A learned potential cooled each from a melt, at 10 K/ps from 1,900 to 700 K, in a swollen box that it then released, which left it less dense, with wider voids. r²SCAN relaxed the cells to zero pressure, though a cube keeps a shear stress of about 1 GPa, and aged them: it put a vacancy (neutral, and +2) or a proton at each O, or a hydride beside each metal atom, relaxed, undid that and relaxed again, and kept any form that was over 0.04 eV lower with no O–O or metal–metal bond. A wider search can still find lower ones. A sputtered or ALD film isn't made so, and its structure may differ.", "known_errors": "An initial-state shift can have the wrong sign beside a defect: in our first 450 or so defects, r²SCAN's hole added 0.4 to 1.0 eV at a hydroxyl, and took 0.3 to 1.0 eV from a metal with trapped electrons, 0.2 ± 0.1 from a hydride's metal and 0.1 ± 0.2 from an O beside a vacancy. Beside a charged defect that was alone, with no free carriers, the shifts would be roughly 0.2 eV higher for each positive charge and lower for each negative one, which can be 100% of them, and that isn't added. The few drawn atoms leave the zero of the shifts with a hole unsure by about 0.04 eV, or 8% of a shift of 0.5 eV. In five defects' cells, a cutoff of 600 eV or four k-points moved r²SCAN's shifts by at most 0.01 eV, or 2% of their mean size. Between gases, such shifts were within about 5% of those of PySCF with all electrons, though each metal had only two or three gases. No larger cell was tried, and no second code has repeated a film.", "lab_check": "Against hydroxyls' measured O 1s shifts in eight crystalline hydroxides and oxyhydroxides, r²SCAN's were 14% (0.16 eV) off on average, mostly too small, which passes our bar of 25%. LAK's and HSE06's were 12% off. In amorphous InGaZnO₄, ZnGa₂O₄ and ZnAl₂O₄, seven separations of O 1s from a metal's line, less the same in that metal's own oxide, were 92% (0.23 eV) off in r²SCAN, which misses that bar, though the sources themselves scatter by 0.1 to 0.3 eV. The shifts of metal–metal bonds in GaSe and InSe had the right sign and were 33% too small, but are too few for a test. No shift at a vacancy or a hydride was checked.", "series": "XPS shifts: pairs of H in oxygen vacancies in amorphous InGaZnO₄ of low density (5.24 g/cm³)", "cell": {"name": "cell 5, site 151", "atoms_with_no_defect": "In24 Ga24 Zn24 O96", "side_Å": 13.19, "film's_density_g/cm³": 5.24}, "charge": "+2", "hydrogen_is": "one H on metal and a hydroxyl", "metals_about_the_vacant_site_in_the_perfect_film": "Ga2Zn", "atoms_within_4_Å_of_the_defect_or_described_below,_by_their_numbers_in_this_cell,_xyz_in_Å": "the vacant site: 0.27 -0.14 -0.28; H 167: 0.00 0.00 0.00; H 168: 2.34 -1.49 0.89; O 163: 3.17 -1.64 0.33; O 108: 1.38 -1.14 2.15; Ga 42: 0.60 0.53 1.49; Ga 25: -1.11 0.36 -1.43; O 94: 0.45 1.44 -2.13; In 21: 3.90 -3.17 2.04; Zn 70: 1.88 0.14 -2.29; In 8: 2.81 -2.93 -1.32; O 131: 2.49 1.15 1.70; O 129: 2.40 -4.28 1.01; O 76: -1.84 1.96 -0.96; O 157: 0.13 2.47 1.45; O 111: -2.63 -0.69 -0.90; In 9: 4.09 0.76 0.37; O 96: -0.76 0.17 2.82; In 5: 2.86 -0.19 3.57; O 100: 1.61 -1.69 -2.51; O 95: 4.22 -1.72 3.39; O 137: -1.15 -0.71 -3.03; O 102: -0.32 -3.49 0.21; In 10: -0.36 3.34 -0.64; In 22: -0.13 -2.00 3.30; O 153: 3.37 0.95 -1.53; Ga 40: 0.60 -4.57 1.44; In 23: -2.78 -0.27 2.27; O 79: -1.98 -2.21 2.13; O 72: 5.81 -0.24 0.79; Ga 44: 0.15 -1.97 -3.61; O 88: 5.80 -3.13 1.14; O 85: 4.84 -2.87 -1.72; Zn 59: 6.02 -1.91 -0.35; O 152: 0.39 -4.06 3.17", "atoms": [{"line": "O 1s of atom 163", "is": "a hydroxyl's O", "neighbours_(and_how_many_O_each_metal_has)": "In at 2.12 Å (4 O), In at 2.41 Å (6 O), In at 2.58 Å (5 O); H at 1.006 Å", "from_the_defect_Å": 1.01, "in_the_perfect_film": "In at 2.08 Å (5 O), In at 2.10 Å (4 O), Zn at 2.29 Å (5 O), In at 2.37 Å (5 O)", "moved_from_there_Å": 0.61, "initial-state_shift_in_r²SCAN_eV": 0.64, "of_which_the_change_from_the_perfect_film_eV": 0.76, "shift_with_the_hole_eV": {"r²SCAN": 0.97, "LAK": 1.11, "HSE06": 1.01}}, {"line": "Ga 2p of atom 42", "is": "the nearest metal to an H on metal", "neighbours": "O at 1.94, 1.95, 2.00 and 2.00 Å; H at 1.69 Å; nearest metal Zn at 2.91 Å", "from_the_defect_Å": 1.69, "in_the_perfect_film": "O at 1.84, 1.93, 1.93, 2.06 and 2.13 Å; nearest metal Zn at 2.94 Å", "moved_from_there_Å": 0.28, "initial-state_shift_in_r²SCAN_eV": 0.7, "of_which_the_change_from_the_perfect_film_eV": 0.25, "shift_with_the_hole_eV": {"r²SCAN": 0.41, "LAK": 0.48, "HSE06": 0.42}}], "other_atoms_within_4_Å": {"columns": "the atom (and its neighbours), its distance from the defect in Å, its initial-state shift in r²SCAN, and the change in that from the perfect film, in eV", "rows": ["O 108 (In2Ga, was In3Ga) 1.62 -0.24 -0.21", "Ga 25 (4 O and 1 H, was 4 O) 1.85 0.55 0.25", "O 94 (InGaZn2, was In2Zn2) 2.44 0.23 0.60", "In 21 (6 O, was 5 O) 2.57 0.13 0.16", "Zn 70 (3 O, was 4 O) 2.59 0.67 0.85", "In 8 (4 O) 2.68 0.51 0.19", "O 131 (In3Ga) 2.76 0.49 0.14", "O 129 (InGa2) 2.80 0.84 0.17", "O 76 (In2Ga) 2.86 -0.19 -0.22", "O 157 (In2GaZn) 2.87 0.23 0.22", "O 111 (InGa2) 2.87 -0.06 -0.25", "In 9 (5 O) 2.89 0.37 0.48", "O 96 (In2GaZn) 2.93 0.38 -0.21", "In 5 (6 O) 3.02 -0.42 -0.21", "O 100 (InGaZn) 3.03 0.51 0.26", "O 95 (In3, was In3Zn) 3.14 -0.57 -0.38", "O 137 (In2Ga2) 3.15 0.42 -0.20", "O 102 (InGa2) 3.40 0.33 0.26", "In 10 (6 O) 3.42 -0.27 0.13", "In 22 (5 O) 3.49 -0.10 -0.14", "O 153 (In2Zn) 3.52 -0.06 0.56", "Ga 40 (4 O) 3.58 0.35 0.16", "In 23 (5 O) 3.60 0.10 -0.23", "O 79 (In2Ga) 3.66 -0.10 -0.08", "O 72 (InGaZn) 3.68 0.28 0.17", "Ga 44 (4 O) 3.79 0.29 0.04", "O 88 (In2Zn2) 3.84 -0.23 -0.02", "O 85 (InGaZn) 3.87 0.22 0.21", "Zn 59 (4 O, was 5 O) 3.90 -0.05 0.15", "O 152 (InGa2) 3.96 0.52 0.12"]}, "initial-state_shifts_in_r²SCAN_of_the_cell's_94_O_other_than_a_hydroxyl's": {"mean_change_from_the_perfect_film_of_the_18_within_4_Å_eV": 0.06, "greatest_eV": {"here": 1.06, "at_the_same_sites_in_the_perfect_film": 1.01}, "number_over_+0.8_eV": {"here": 3, "at_the_same_sites_in_the_perfect_film": 1}}, "rough_addition_to_the_shifts_beside_the_defect_if_it_were_alone,_with_no_background_or_free_carriers,_as_a_point_charge_in_the_film's_calculated_static_permittivity_eV": 0.51, "mean_seconds_for_one_hole_on_16_vCPUs,_with_the_last_two_starting_from_r²SCAN's_orbitals": {"the start in PBEsol": 272, "r²SCAN": 430, "LAK": 559, "HSE06": 3084}, "run_times": ["r²SCAN ground state, with core levels and field gradients, in VASP, 2 runs (168 to 169 atoms): 548 to 764 s each on 16 vCPUs (AMD EPYC, Intel Xeon).", "single points with a core hole in r²SCAN, then LAK, then HSE06, in VASP, 2 runs (169 atoms): 3,567 to 5,124 s each on 16 vCPUs (AMD EPYC).", "LAK ground state, with core levels and field gradients, in VASP (169 atoms): 912 s on 16 vCPUs (AMD EPYC).", "HSE06 ground state, with core levels and field gradients, in VASP (169 atoms): 4,266 s on 16 vCPUs (AMD EPYC)."]}